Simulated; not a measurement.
{"formula": "Na2U2SiO8F2", "space_group": "I4_1/amd", "property": "large polarons", "method": {"name": "r²SCAN, by Fröhlich's model and Feynman's solution of it, from the band masses, the Born charges and the vibrations at Γ", "program": "dft", "known_error": "In our tests on six simple semiconductors and halides, the electrons' coupling lay within 20% of the value that follows from measurements in five (listed by Devreese, arXiv:cond-mat/0004497) and was half of it in CuCl (whose measured phonon we took from memory), and holes, edges of d or f bands and compounds of Pb, Bi or Po weren't tested."}, "notes": ["Spin–orbit coupling is left out. Where an edge is made of the levels of U, other than s levels, it can change that carrier's mass severalfold, and the other values change with the mass.", "Masses are in electron masses, at the polar phonons' energy from each band edge, and α is the Fröhlich coupling. The model leaves out short-range forces, which can trap a carrier whatever its α.", "The remaining notes are on the crystal's structure and ground state.", "Where empty 5f levels set the gap, that in r²SCAN can be far narrower than a hybrid functional's, and we haven't tested it against measurement.", "With spin–orbit coupling a gap in r²SCAN is usually too narrow, so it needn't be nearer the real one than the gap without."], "caution": "Some of these results are doubtful; see the notes after them.", "structure": {"origin_choice": 2, "cell": {"a": 6.96, "c": 18.433}, "sites": [["Na", "8c", 0, 0, 0], ["U", "8e", 0, 0.25, 0.2014], ["Si", "4b", 0, 0.25, 0.375], ["O", "16h", 0, 0.0108, 0.7971], ["O", "16h", 0, 0.0732, 0.4324], ["F", "8e", 0, 0.25, 0.0815]], "relaxed_in": "r²SCAN", "starting_structure": "a measured one from the Crystallography Open Database"}, "values": {"electron_frohlich_coupling": null, "electron_polaron_binding_meV": null, "electron_polaron_mass_m_e": null, "hole_frohlich_coupling": 5.73, "hole_polaron_binding_meV": null, "hole_polaron_mass_m_e": null, "mean_longitudinal_polar_phonon_meV": 53}, "ground_state": {"method": "r²SCAN", "program": "dft", "energy_above_hull_meV_per_atom": 0, "magnetic_order": "none"}, "notes_on_the_results": {"notes": ["ε∞ is 2.98 and ε₀ is 9.58, and 1/ε∞ − 1/ε₀, as a mean over directions, is 0.230. The longitudinal polar modes that screen most lie between 21 and 124 meV. One mean stands for them only roughly.", "Electrons, at Γ: by our interpolation, one of their bands is flat, or curves the other way, in some direction, so no mass is given, and the model isn't applied.", "Holes, at Γ: the conductivity mass is 1.9, and α uses ⟨√m⟩² = 2.2, over 2 bands. Summed over the polar modes, α is 5.73, and with a mean phonon of 53 meV the length √(ħ/2mω) is 5.7 Å. The polaron is bound by 339 meV, and its mass is 13. With the band's anisotropy, the coupling adds to the polaron's mass, to first order, as α = 6.50 would in a round band. The bands' mixing, which is left out, would make the polaron heavier. By direction and band, the masses run from about 0.68 to 11 or more, so one mass stands for them only roughly. The polaron's binding and mass count as no value, since so strongly coupled a carrier may well trap itself and hop, which a large polaron's model doesn't describe.", "Each band within 0.12 eV of an edge is calculated out to 0.4 Å⁻¹ from it, and interpolated smoothly between the calculated directions. The conductivity mass is from the carriers' mean squared speed in those bands, by Boltzmann's weights. Their kT is set to two fifths of the phonons' energy, so that a parabolic band's current would be carried at that energy.", "For the coupling and the range of masses, a band is taken as a parabola in each direction, which understates α and the polaron's mass where it flattens further out. Where it doesn't reach the phonons' energy, the parabola is fitted where it comes nearest to that, and is rough. In the coupling, a split-off band counts by its Boltzmann factor at 300 K, or is left out if it's over 0.04 eV away and flat in some direction. A polaron's mass is the conductivity mass times the factor that Feynman's whole solution gives for the ellipsoid that best fits its band.", "The lowest vibration at Γ, at 17 cm⁻¹, is too near zero to tell whether the crystal would distort."]}, "run_times": {"this_property": ["r²SCAN DFPT Γ-point phonons, permittivity and Born charges with their ground state (30 atoms, 32 k-points, 32-point k-mesh for the field's response in a reduced basis): 15 min on 16 vCPUs (AMD EPYC).", "r²SCAN single point with band energies (30 atoms, 32 k-points, bands at 49 k-points): 14 s on 16 vCPUs (AMD EPYC).", "Together these used 4.0 vCPU-hours."]}}